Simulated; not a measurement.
{"formula": "ThGa2", "space_group": "P6/mmm", "property": "relaxed structure and formation energy", "method": {"name": "r²SCAN", "program": "our DFT code", "known_error": "On alloys and other crystals with few anions or none in our tests, it missed measured formation enthalpies by 0.05 eV per atom and volumes by 1.5% on average. Its competing phases and elements may have used one too. Put on one zero, their energies agreed within 0.13 meV per atom in nine of ten, but about one magnetic run in fifty ended in another state."}, "notes": ["A learned potential took the relaxation's first steps, and DFT finished it. No distortion of lower symmetry was looked for, except any that an order of spins or orbitals brings, so the crystal may be unstable against one.", "The values with spin–orbit coupling rest on a further run, with no atom moved. All the others leave it out. In our tests on ThN and ThTe, the coupling raised the formation energy by 0.01 eV per atom in our DFT code, but by 0.06 and 0.03 in VASP.", "The hull is built from a list of measured and predicted phases of these elements, in the same method. Most of those were relaxed by a learned potential and then loosely by DFT, which in a few left the potential's cell as it was.", "In our tests the cohesive energies of Th to Cm missed by up to 1 eV per atom.", "The states at the Fermi level are averaged over about 0.1 eV.", "The formation energy is relative to fcc Th and α-Ga.", "A real form can lie above another if it is made at high pressure or temperature. DFT can also misrank two forms, as r²SCAN puts rutile above anatase, and hcp Co above bcc.", "Thorium has no stable isotope, so this crystal is radioactive."], "structure": {"cell": {"a": 4.232, "c": 4.292}, "sites": [["Th", "1a", 0, 0, 0], ["Ga", "2d", "1/3", "2/3", 0.5]], "relaxed_in": "r²SCAN", "before_relaxation": {"source": "a measured one from the Crystallography Open Database", "space_group": "P6/mmm", "cell": {"a": 4.249, "c": 4.253}, "sites": [["Th", "1a", 0, 0, 0], ["Ga", "2d", "1/3", "2/3", 0.5]]}}, "values": {"formation_energy_eV_per_atom": -0.735, "energy_above_hull_meV_per_atom": 6, "cohesive_energy_eV_per_atom": 4.61, "band_gap_eV": 0.0, "states_at_fermi_level_per_eV_per_atom": 0.19, "unenhanced_sommerfeld_coefficient_mJ_per_K2_per_mol_of_atoms": 0.44, "density_g_per_cm3": 9.27, "volume_Å3_per_atom": 22.19, "magnetic_order": "none", "formation_energy_with_spin_orbit_eV_per_atom": -0.741, "band_gap_with_spin_orbit_eV": 0.0, "states_at_fermi_level_with_spin_orbit_per_eV_per_atom": 0.17, "dimensions_of_bonding": 3, "is_polar": false, "nearest_neighbours_Å": {"Ga–Ga": 2.44, "Th–Ga": 3.25}, "neighbours": {"Th": "12 Ga at 3.25 Å", "Ga": "3 Ga at 2.44 Å and 6 Th at 3.25 Å"}, "lowest_mixture_of_other_formulas": [{"formula": "Th3Ga5", "space_group": "Cmcm", "share_of_atoms": 0.667, "formation_energy_eV_per_atom": -0.677, "structure_is_by_analogy": true}, {"formula": "ThGa3", "space_group": "P6_3/mmc", "share_of_atoms": 0.333, "formation_energy_eV_per_atom": -0.562, "structure_is_from": "the Materials Project"}], "energy_above_that_mixture_meV_per_atom": -96}, "measured": ["Measured at an unlisted temperature: a = 4.249 Å and c = 4.253 Å (13th Journees des Actinides, Proc., Elat, Israel, page 1, 1983; COD 1523446). The relaxed volume is 0.1% larger.", "Measured on Ga2Th (phase not stated): band gap 0 eV (a metal, no gap).", "Measured on ThGa2 (I41/amd): formation enthalpy -165.3 kJ/mol (298.15 K, high-temperature gallium solution calorimetry).", "Measured on ThGa2 (I41/amd): formation enthalpy -165.3 kJ/mol, or -0.5711 eV/atom (298.15 K, high-temperature gallium solution calorimetry).", "Measured: volume 22.17 Å³/atom (diffraction)."], "notes_on_the_results": {"notes": ["The crystal lies 6 meV per atom above another structure of this formula, a measured one (COD 1522653) in space group I4_1/amd. That structure has a formation energy of −0.741 eV per atom and 22.2 Å³ per atom, and is listed with 6 atoms in its primitive cell. On its own mesh of k-points, that structure's gap is zero in r²SCAN.", "The relaxed crystal is itself among the listed phases, one from the Materials Project, and the Materials Project or the COD lists a sample in its space group.", "No lower state came from starting with parallel spins.", "Its electrons could fill whole bands, but these overlap the next by at least 0.70 eV."]}, "run_times": {"relaxation_and_ground_state": ["Our DFT code, r²SCAN single point, 4 runs (3 atoms): from 6 s (6×6×6 k-mesh, spin-polarised) to 10 s (648 k-points, spin-polarised, light settings) on 4 vCPUs (AMD EPYC), summing to 32 s.", "Our DFT code, r²SCAN relaxation (3 atoms, 9×9×9 k-mesh, 4 steps): 8 s on 4 vCPUs (AMD EPYC).", "Our DFT code, r²SCAN relaxation (3 atoms, 16×16×16 k-mesh, 4 steps): 7 s on 16 vCPUs (AMD EPYC).", "Our DFT code, r²SCAN single point with band energies (3 atoms, 9×9×9 k-mesh, bands at 258 k-points): 10 s on 4 vCPUs (AMD EPYC).", "Our DFT code, r²SCAN single point with density of states (3 atoms, 14×14×14 k-mesh): 13 s on 4 vCPUs (AMD EPYC).", "Our DFT code, r²SCAN+SOC single point with density of states (3 atoms, 14×14×14 k-mesh): 13 s on 16 vCPUs (AMD EPYC).", "Together these used 9.5 vCPU-minutes."]}}